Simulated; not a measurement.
{"formula": "Bi2CoO5", "space_group": "C2/c", "property": "relaxed structure and formation energy", "method": {"name": "r²SCAN+U (U = 2.3 eV on Co)", "program": "dft", "known_error": "On oxides and halides with a U in our tests, it missed measured formation enthalpies by 0.03 eV per atom and volumes by 1% on average. Its competing phases and elements may have used any of our builds. Put on one zero, their energies agreed within 0.13 meV per atom in nine of ten, but about one magnetic run in fifty ended in another state."}, "notes": ["A learned potential took the relaxation's first steps, and DFT finished it. No distortion of lower symmetry was looked for, except any that an order of spins or orbitals brings, so the crystal may be unstable against one.", "The values with spin–orbit coupling rest on a further run, with no atom moved and the spins started along c. All the others leave it out. In our tests on four compounds of Pb, formation energies lay 0.12 eV per atom below measured enthalpies on average without the coupling, and 0.03 below with it.", "The hull is built from a list of measured and predicted phases of these elements, in the same method. Most of those were relaxed by a learned potential and then loosely by DFT, which in a few left the potential's cell as it was.", "The energies of the metals with a U, and of O₂, F₂ and Cl₂, each have a shift that is fitted to measured formation enthalpies.", "A label such as Bi1 counts that element's sites, in the structure's order.", "The formation energy is relative to rhombohedral Bi, Co's fitted energy and O₂'s fitted energy.", "Our list of phases has no other structure of this formula, so none was compared.", "A non-collinear magnetic order, of which none was calculated, may be lower.", "Its gap is called direct or indirect in the zone of the magnetic cell, which is twice as large as the crystal's primitive cell and folds its bands.", "In our tests on oxides, the gap in r²SCAN with a U missed measured ones by 0.5 eV on average, and was about as often too wide as too narrow.", "r²SCAN+U can choose the wrong magnetic order, or give one to a crystal that really has none."], "caution": "Some of these results are doubtful; see the notes after them.", "values": {"formation_energy_eV_per_atom": -1.14, "energy_above_hull_meV_per_atom": 133, "band_gap_eV": 0.23, "gap_is_direct": false, "least_direct_gap_eV": 0.24, "density_g_per_cm3": 7.49, "volume_Å3_per_atom": 15.44, "magnetic_order": "antiferromagnetic", "kind_of_order_is_decided_in_this_method": true, "net_moment_μB_per_formula_unit": 0.0, "formation_energy_with_spin_orbit_eV_per_atom": -1.021, "band_gap_with_spin_orbit_eV": 0.23, "dimensions_of_bonding": 3, "is_polar": false, "nearest_neighbours_Å": {"Co–O": 1.81, "Bi–O": 2.17}, "neighbours": {"Bi1": "7 O (4 at 2.17 to 2.36 and 3 at 2.76 to 2.97 Å)", "Bi2": "6 O at 2.18 to 2.33 Å", "Co": "4 O (2 at 1.81, 1 at 1.88 and 1 at 1.90 Å) [CoO₄ tetrahedron, angles 100 to 128°]", "O1": "4 Bi (3 at 2.19 to 2.33 and 1 at 2.97 Å)", "O2, O4 and O5": "1 Co at 1.81 to 1.90 Å and 2 Bi at 2.17 to 2.36 Å", "O3": "1 Co at 1.81 Å and 3 Bi (1 at 2.18, 1 at 2.76 and 1 at 2.96 Å)"}, "shortest_distances_of_other_pairs_Å": {"Bi–Co": 3.37, "Bi–Bi": 3.5}, "lowest_mixture_of_other_formulas": [{"formula": "Bi4O7", "space_group": "P-1", "share_of_atoms": 0.458, "formation_energy_eV_per_atom": -1.291, "structure_is_from": "the Materials Project"}, {"formula": "Co3O4", "space_group": "Fd-3m", "share_of_atoms": 0.292, "formation_energy_eV_per_atom": -1.309, "structure_is_from": "the Materials Project"}, {"formula": "BiO2", "space_group": "C2/c", "share_of_atoms": 0.25, "formation_energy_eV_per_atom": -1.199, "structure_is_from": "the Materials Project"}], "energy_above_that_mixture_meV_per_atom": 133}, "structure": {"cell": {"a": 15.696, "b": 6.93, "c": 10.835, "beta": 123.01}, "sites": [["Bi", "8f", 0.0365, 0.2309, 0.4801], ["Bi", "8f", 0.1413, 0.38, 0.8468], ["Co", "8f", 0.1974, 0.1152, 0.3059], ["O", "8f", 0.0106, 0.3614, 0.8822], ["O", "8f", 0.0957, 0.0263, 0.1154], ["O", "8f", 0.1289, 0.3063, 0.3291], ["O", "8f", 0.1837, 0.367, 0.684], ["O", "8f", 0.2125, 0.0869, 0.9321]], "relaxed_in": "r²SCAN+U (U = 2.3 eV on Co)", "before_relaxation": {"source": "a calculated one from the Alexandria database", "space_group": "C2/c", "cell": {"a": 15.712, "b": 7.024, "c": 10.972, "beta": 122.72}, "sites": [["Bi", "8f", 0.038, 0.2335, 0.4806], ["Bi", "8f", 0.1418, 0.3842, 0.8457], ["Co", "8f", 0.1942, 0.1092, 0.3048], ["O", "8f", 0.0103, 0.3701, 0.8822], ["O", "8f", 0.0959, 0.0282, 0.1153], ["O", "8f", 0.125, 0.2996, 0.3286], ["O", "8f", 0.1856, 0.3645, 0.6821], ["O", "8f", 0.2105, 0.0857, 0.9311]]}}, "notes_on_the_results": {"notes": ["Through its 7 O, Bi1 shares edges with 6 Bi and 1 Co, and corners with 1 Bi and 3 Co. Through its 6 O, Bi2 shares edges with 5 Bi, and corners with 1 Bi (Bi–O–Bi 144°) and 4 Co. Through its 4 O, Co shares an edge with 1 Bi, and corners with 7 Bi.", "Occupations of the d shells' natural orbitals, out of 1 for each spin, with U = 2.3 eV on Co: Co, majority 1.00, 0.99 × 3, 0.98 and minority 0.97, 0.35, 0.26, 0.24, 0.20.", "The electrons with a U may settle in several states, and this is the lowest that a search found in this cell.", "Spin–orbit coupling changes the gap by at most a third, and on average narrows the direct gaps by under a third of the least one, so the bands are taken not to be inverted by it. Its band edges weren't searched for again with spin–orbit coupling, so its gap with that may be too wide."]}, "run_times": {"relaxation_and_ground_state": ["The learned potential PET-OMat, first guess at the structure, which DFT may not use (32 atoms): 7 s on 4 vCPUs (AMD EPYC).", "r²SCAN+U single point, 21 runs: from 13 s (32 atoms, 60 k-points, light settings) to 81 s (32 atoms, 100 k-points, spin-polarised) on 16 vCPUs (AMD EPYC), summing to 13 min.", "r²SCAN+U search for the lowest filling of the orbitals (32 atoms, 9 k-points, spin-polarised, light settings): 3.6 min on 4 vCPUs (AMD EPYC).", "r²SCAN+U search for the lowest filling of the orbitals (64 atoms, 4 k-points, spin-polarised, light settings): 54 s on 16 vCPUs (AMD EPYC).", "r²SCAN+U relaxation, 3 runs (spin-polarised): from 77 s (32 atoms, 45 k-points, 7 steps) to 1.9 min (32 atoms, 100 k-points, 9 steps) on 16 vCPUs (AMD EPYC), summing to 4.9 min.", "r²SCAN+U single point with band energies, 3 runs (64 atoms, spin-polarised): from 45 s (18 k-points, bands at 13 k-points) to 2.5 min (50 k-points, bands at 58 k-points) on 16 vCPUs (AMD EPYC), summing to 4.5 min.", "r²SCAN+U+SOC single point with band energies (64 atoms, 18 k-points, bands at 13 k-points): 3.8 min on 16 vCPUs (AMD EPYC).", "Together these used 7.4 vCPU-hours."]}}